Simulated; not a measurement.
{"film": "amorphous Ga–Zn oxide (Ga:Zn = 5:1)", "defect": "one added O", "series": "Added O atoms in amorphous Ga–Zn oxide (Ga:Zn = 5:1), from site to site", "method": "Plane-wave PAW DFT in our DFT code, at the one k-point (¼, ¼, ¼) and at the film's own fixed lattice. r²SCAN found the structures, with the middle of a smooth cutoff at 330 eV in the searches and then at 540 eV. HSE06, DD-PBE0 and HISS are single points at those structures, at 510 eV. DD-PBE0 has 1/ε∞ = 0.309 of exact exchange, by the film's calculated ε∞, and HISS is a double range-separated hybrid. An even number of electrons was relaxed without spin, and then tested for a lower magnetic state in r²SCAN, but in the hybrids only at a peroxide's saddles with a narrow gap. \"HSE06, relaxed\" is no single point, but has each structure converged again in HSE06. At each charge DFT relaxed starting structures about the site. Where a first round of those gave a form of the wanted sort, with an even number of electrons, a learned potential proposed more. The lowest form of that sort was taken, which needn't be the lowest in the cell. Where hops were searched, it then settled, step by step, into any lower minimum that it reaches with its charge kept, either over less than 0.2 eV or, if that minimum is no hop away, by a way no higher than its lowest hop. The film wasn't annealed about it. At −2 the added O is an oxide ion like the rest, and is taken to be the one that is left over when all O are matched to the perfect film's sites by the least movement. At 0 two O are bonded, as a peroxide. The first starts lay within about 3.5 Å of the chosen O, and were followed wherever they relaxed to. The charge −1, which has one hole within 4.2 Å of the added O, was searched from their forms. A single hole counts as trapped if two atoms have at least 0.45 of its spin in r²SCAN, by Hirshfeld's moments. r²SCAN tends to spread a hole, and to distort the film too little about it. It may find none where a hybrid would, and the hybrids' single points may bind one too weakly. That, or a missed form, would make the correlation energy U too low. So a hole was also relaxed in HSE06 directly, with the metals pushed back from one O near the defect, and the spin set there. It began from r²SCAN's lowest minimum, or from the form with no hole, and r²SCAN's starts may include its result. In \"HSE06, relaxed\", levels and comparisons between sites take the lower of the two forms, unless that hole went over 4.2 Å away. Where it's over 0.1 eV the lower, those comparisons leave out the other methods' values that involve this charge, as a film's means always do. They leave out those values in every method where HSE06's hole didn't stay at the defect, and r²SCAN's lies over 0.2 eV above one that spread or went elsewhere. A formation energy has the Fermi level at the same method's conduction edge, counts O from ½O₂ at rest, and has Kumagai and Oba's correction for a charge's images. A level (q/q′) is the Fermi level at which those charges' lowest forms tie. Unless they say otherwise, levels are counted from the same method's conduction edge in the perfect cell, with its atoms at rest, so a positive one is in the band. The valence edge is that cell's highest filled level, and a level under it means that the holes would rather be in the band. Two charges' forms may lie at different places, and what is calculated from both then includes the energy of that move. The edges are from a 2×2×2 mesh through Γ. Electrons that spread over more than a quarter of the atoms are the band's, and give no value. Atoms' charges and spins, lengths and harmonic wavenumbers are r²SCAN's, the last with all but the defect's own atoms held. A free energy adds the ideal gases, those atoms' modes and an O₂'s spin states, less the chosen O's three modes for each O of the film that those atoms include or replace, and no other change in the film's vibrations or edges. To see whether the glass itself had relaxed, each of r²SCAN's forms was undone and relaxed, which can miss a gain. A form one hop away wasn't, and may include one. It's the end of a hop that was recorded, and others may end lower. In, Ga and Zn count as bonded to O, F or N within 2.65, 2.35 and 2.5 Å, and to Cl within 0.35 more. Two anions are bonded within 2.1 Å, or 2.3 with Cl. A metal's count of O leaves out an added O₂. Its bond to O is broken or made if it passes that length by 0.15 Å on both sides. Coordinates are in Å from the middle of the defect's anions, or from the O that has most of a lone hole, as are a form's distances to the chosen site and to other forms. The film's change leaves out any atom that is added or taken out, with its bonds.", "film's_making": "The film is modelled by 8 cubic, periodic and stoichiometric cells of 174 atoms, with no surface and no hydrogen of their own. A learned potential cooled each from a melt, at 10 K/ps from 1,900 to 700 K, at no pressure. r²SCAN relaxed the cells to zero pressure, though a cube keeps a shear stress of about 1 GPa, and aged them: it put a vacancy (neutral, and +2) or a proton at each O, or a hydride beside each metal atom, relaxed, undid that and relaxed again, and kept any form that was over 0.04 eV lower with no O–O or metal–metal bond. A wider search can still find lower ones. A sputtered or ALD film isn't made so, and its structure may differ.", "known_errors": "At 30 sites of ten such defects in three compositions, r²SCAN's search was repeated with up to twice the starts and other random shakes. Of their 55 forms, 51 kept their energy within 0.05 eV. The other four differed by 0.3 to 0.5 eV (20 to 35% of r²SCAN's mean gap), two each way, so a search can miss a lower form. In cells four times as large, relaxed again in r²SCAN at the lower cutoff and with no new search, 55 formation energies moved by 0.13 eV, and 39 levels by 0.12 (root mean squares; both about 9% of that gap). Those of charged added O, of two holes and of two trapped electrons moved by up to 0.5. At the same structures, 16 r²SCAN levels differed in VASP by 0.04 eV, and 47 formation energies by 0.08 (root mean squares; 3 and 6% of that gap). From each method's conduction edge, 27 two-electron levels of added O, and of N, F or Cl in an O's place, lay on average 0.60 eV higher in r²SCAN than in the RPA with G₀W₀'s edge, and 0.42 higher in HSE06 (20 and 14% of G₀W₀'s gap). DD-PBE0's and HISS's differed from the RPA's by 2 and 4% of it (root mean squares).", "lab_check": "No energy or level of this defect in an amorphous film was compared with a measurement, so those and their trends with composition are unchecked. We found no sound measured energy of a peroxide of In, Ga or Zn. In crystals, the enthalpies of making Li₂O₂, SrO₂ and BaO₂ from their metals' oxides and O₂ were compared with measured ones, at 298 K and with r²SCAN's harmonic modes. HSE06's were too high by 0.29 eV for each added O (a root mean square; 49% of their size), which misses our bar of 0.2 eV, DD-PBE0's by 49%, HISS's by 41% and r²SCAN's by 27%. HSE06's changes between metals were off by 17% of the measured changes, within our bar of 50%. HSE06's gap of amorphous InGaZnO₄ is 21% under measured ones, and DD-PBE0's and HISS's are 8 to 9% over.", "cell": {"atoms": "Ga60 Zn12 O102", "side_Å": 12.83, "film's_density_g/cm³": 5.2}, "site": "cell 5, site 133, an O that was chosen at random, apart from its cell's others", "cell's_gap_eV": {"r²SCAN": 2.24, "HSE06": 3.39, "DD-PBE0": 4.71, "HISS": 4.43, "HSE06, relaxed": 3.41}, "calculated_static_permittivity_in_the_correction": 11.0, "charges": [{"charge": "0", "starting_structures": "48", "it_is": "a peroxide ion", "bonds": ["O–O at 1.469 Å"], "its_anions": [{"atom": "O", "its_metals_(and_how_many_O_each_has)": "Ga at 1.98 Å (5 O), Zn at 2.02 Å (4 O)", "Bader_charge_e": -0.71}, {"atom": "O", "its_metals_(and_how_many_O_each_has)": "Ga at 1.89 Å (5 O), Zn at 2.06 Å (4 O)", "Bader_charge_e": -0.72}], "from_the_chosen_site_Å": 2.73, "film's_change": {"furthest_move": "O by 0.86 Å", "move_over_0.5_Å": "4 O and 1 Ga", "bonds_broken": "5 Ga–O and 3 Zn–O", "bonds_made": "4 Ga–O"}, "atoms_within_3.5_Å_xyz": "O -0.63 -0.37 0.07; O 0.63 0.37 -0.07; Ga 0.17 2.04 -0.84; Zn -1.54 0.89 1.35; Ga -0.17 -2.22 0.64; Zn 2.01 -0.25 1.33; O 1.22 -2.21 -0.67; O 0.90 -1.61 2.07; Ga 0.33 -1.69 -2.21; O -0.73 2.62 0.71; O 0.42 -0.01 -2.83; O -1.57 1.84 -1.65; O 1.97 2.49 -0.07; O -1.94 -2.24 1.23; O -1.12 -2.70 -1.66; O 2.97 0.19 -1.57; O 1.71 1.17 2.74", "its_own_atoms'_wavenumbers_cm⁻¹": [920, 602, 484, 334, 285, 268], "highest_filled_Kohn–Sham_level,_where_it's_over_the_valence_edge_and_lies_at_the_defect,_from_the_conduction_edge_eV": {"r²SCAN": -1.77, "HSE06": -3.05, "DD-PBE0": -4.4, "HISS": -4.15, "HSE06, relaxed": -2.99}, "formation_energy_eV": {"r²SCAN": 0.8, "HSE06": 0.91, "DD-PBE0": 0.83, "HISS": 0.67, "HSE06, relaxed": 0.9}, "to_add_for_a_free_energy_eV": {"against": "0.2 bar of O₂"}}, {"charge": "−1", "starting_structures": "8, of which 1 spread the hole over many atoms", "its_anions": [{"atom": "O", "its_metals_(and_how_many_O_each_has)": "Ga at 1.88 Å (5 O), Ga at 1.97 Å (5 O), Zn at 2.09 Å (5 O)", "Bader_charge_e": -1.13, "spin": 0.34}], "atoms_with_at_least_0.1_of_the_hole's_spin": [{"atom": "O", "its_metals_(and_how_many_O_each_has)": "Ga at 1.98 Å (5 O), Zn at 1.99 Å (5 O), Zn at 2.17 Å (5 O)", "Bader_charge_e": -0.97, "spin": 0.56, "is_the_defect's_own_atom": false}, {"atom": "O", "its_metals_(and_how_many_O_each_has)": "Ga at 1.88 Å (5 O), Ga at 1.97 Å (5 O), Zn at 2.09 Å (5 O)", "Bader_charge_e": -1.13, "spin": 0.34, "from_the_first_Å": 2.26, "is_the_defect's_own_atom": true}], "from_the_chosen_site_Å": 3.9, "film's_change": {"furthest_move": "O by 0.74 Å", "move_over_0.5_Å": "1 O", "bonds_broken": "1 Ga–O and 1 Zn–O", "bonds_made": "2 Ga–O"}, "atoms_within_3.5_Å_xyz": "O 0.00 0.00 0.00; Ga -0.50 -1.14 1.42; Ga 1.66 0.79 -0.71; Zn -1.98 0.42 -0.54; O -1.52 -1.67 -0.20; O 1.52 2.03 0.76; O -1.19 2.38 -0.36; O 0.56 1.08 -2.41; O -0.81 0.15 2.83; O 2.77 -0.67 -0.84; O 0.97 -2.16 1.87; Ga -0.08 3.05 0.97; Ga -0.44 -0.33 -3.17; O -2.18 0.02 -2.55; Ga -0.46 2.69 -2.04", "formation_energy_eV": {"r²SCAN": -0.35, "HSE06": -0.24, "DD-PBE0": -0.83, "HISS": -0.76, "HSE06, relaxed": -0.27}, "of_which_the_images'_correction_in_r²SCAN_eV": 0.11, "the_hole_as_it_relaxed_in_HSE06_directly,_with_that_method's_lengths_and_spins": {"its_anions": [{"atom": "O", "its_metals_(and_how_many_O_each_has)": "Ga at 1.88 Å (5 O), Ga at 1.98 Å (5 O), Zn at 2.08 Å (5 O)", "spin": 0.31}], "atoms_with_at_least_0.1_of_the_hole's_spin": [{"atom": "O", "its_metals_(and_how_many_O_each_has)": "Ga at 1.98 Å (5 O), Zn at 2.00 Å (4 O), Zn at 2.20 Å (5 O)", "spin": 0.62, "is_the_defect's_own_atom": false}, {"atom": "O", "its_metals_(and_how_many_O_each_has)": "Ga at 1.88 Å (5 O), Ga at 1.98 Å (5 O), Zn at 2.08 Å (5 O)", "spin": 0.31, "from_the_first_Å": 2.22, "is_the_defect's_own_atom": true}], "from_the_chosen_site_Å": 3.92, "from_the_other_charges'_forms_Å": {"0": 5.0, "−2": 2.8}, "film's_change": {"furthest_move": "O by 0.74 Å", "move_over_0.5_Å": "3 O", "bonds_broken": "1 Ga–O and 1 Zn–O", "bonds_made": "2 Ga–O"}, "formation_energy_eV": {"HSE06, relaxed": -0.27}}}, {"charge": "−2", "starting_structures": "48", "it_is": "an oxide ion", "its_anions": [{"atom": "O", "its_metals_(and_how_many_O_each_has)": "Ga at 1.98 Å (5 O), Ga at 2.00 Å (5 O), Zn at 2.01 Å (5 O)", "Bader_charge_e": -1.32}], "from_the_chosen_site_Å": 6.01, "film's_change": {"furthest_move": "O by 1.34 Å", "move_over_0.5_Å": "2 O, 1 Ga and 1 Zn", "bonds_broken": "1 Ga–O and 3 Zn–O", "bonds_made": "4 Ga–O"}, "atoms_within_3.5_Å_xyz": "O 0.00 0.00 0.00; Ga -1.01 -0.84 1.48; Ga 1.36 0.86 1.18; Zn 0.82 -1.03 -1.52; O 0.33 -0.12 2.52; Zn -0.04 2.48 -0.67; O 1.85 1.88 -0.34; O -1.68 -2.24 0.39; O -1.38 -0.77 -2.44; O 2.29 -1.92 -0.60; O -1.69 2.55 0.38; Ga -2.45 -1.60 -1.11; O -2.64 0.11 1.70; Ga -2.97 1.21 0.18; O 2.89 -0.09 1.63; O -0.29 2.01 -2.67", "its_own_atoms'_wavenumbers_cm⁻¹": [511, 445, 291], "highest_filled_Kohn–Sham_level,_where_it's_over_the_valence_edge_and_lies_at_the_defect,_from_the_conduction_edge_eV": {"r²SCAN": -1.77, "HSE06": -2.96, "DD-PBE0": -4.25, "HISS": -3.92, "HSE06, relaxed": -2.98}, "formation_energy_eV": {"r²SCAN": -1.95, "HSE06": -2.24, "DD-PBE0": -3.38, "HISS": -3.27, "HSE06, relaxed": -2.28}, "of_which_the_images'_correction_in_r²SCAN_eV": 0.41, "to_add_for_a_free_energy_eV": {"against": "0.2 bar of O₂", "100 °C": 0.38}}], "between_the_charges'_forms_in_r²SCAN_Å": {"0 and −1": 5.0, "0 and −2": 6.2, "−1 and −2": 2.8}, "levels_from_the_conduction_edge_eV": {"(0/−2)": {"r²SCAN": -1.37, "HSE06": -1.57, "DD-PBE0": -2.11, "HISS": -1.97, "HSE06, relaxed": -1.59}, "(0/−1)": {"r²SCAN": -1.15, "HSE06": -1.15, "DD-PBE0": -1.66, "HISS": -1.44, "HSE06, relaxed": -1.17}, "(−1/−2)": {"r²SCAN": -1.6, "HSE06": -2.0, "DD-PBE0": -2.56, "HISS": -2.51, "HSE06, relaxed": -2.01}}, "those_levels_over_the_valence_edge_eV": {"(0/−2)": {"r²SCAN": 0.86, "HSE06": 1.82, "DD-PBE0": 2.6, "HISS": 2.46, "HSE06, relaxed": 1.82}, "(0/−1)": {"r²SCAN": 1.08, "HSE06": 2.25, "DD-PBE0": 3.05, "HISS": 3.0, "HSE06, relaxed": 2.24}, "(−1/−2)": {"r²SCAN": 0.64, "HSE06": 1.39, "DD-PBE0": 2.15, "HISS": 1.93, "HSE06, relaxed": 1.4}}, "correlation_energy_U,_the_second_electron's_level_less_the_first's_eV": {"r²SCAN": -0.44, "HSE06": -0.85, "DD-PBE0": -0.9, "HISS": -1.07, "HSE06, relaxed": -0.84}, "stablest_of_these_charges_at_the_conduction_edge,_before_any_hop": {"r²SCAN": "−2", "HSE06": "−2", "DD-PBE0": "−2", "HISS": "−2", "HSE06, relaxed": "−2"}, "those_methods_agree_on_it": true, "notes": ["At charge 0, the film doesn't go back once the defect is undone, but in r²SCAN stays 0.09 eV over where it began."], "note_on_the_runs": "A run of rough relaxations has up to four, with the time of all and the steps of the longest.", "run_times": ["rough r²SCAN relaxations of a search, in our DFT code, 40 runs (174 to 175 atoms): 85 to 2,274 s each on 4 vCPUs (AMD EPYC, Intel Xeon).", "relaxations with a learned potential, and not DFT, 2 runs (175 atoms): 6 to 7 s each on one shared H100.", "r²SCAN relaxation and single point, in our DFT code, 7 runs (174 to 175 atoms): 148 to 802 s each on 8 vCPUs (AMD EPYC, Intel Xeon).", "single points in HSE06, DD-PBE0, HISS, with the search for lower states, in our DFT code, 4 runs (174 to 175 atoms): 39 to 113 s each on one H100.", "HSE06 relaxation and single point, in our DFT code, 5 runs (174 to 175 atoms): 22 to 51 s each on one H100.", "r²SCAN force constants by finite differences, in our DFT code, 3 runs (174 to 175 atoms): 352 to 1,369 s each on 8 vCPUs (AMD EPYC 9755, Intel Xeon).", "the molecule O₂ in each method, in our DFT code (2 atoms): 44 s on one H200.", "single points in r²SCAN, HSE06, DD-PBE0, HISS, with the search for lower states, in our DFT code (174 atoms): 126 s on one H100.", "single points in HSE06, with the search for lower states, in our DFT code (174 atoms): 47 s on one H100."]}